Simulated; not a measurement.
{"formula": "Cs2Zn4V4O15", "space_group": "C2/c", "property": "electric field gradients and quadrupole couplings", "method": {"name": "r²SCAN", "program": "dft", "known_error": "In our tests on 74 crystals, 83 quadrupole couplings of various elements lay typically 10% from the measured ones, and within 25% four times in five, though small ones can be far off."}, "notes": ["The gradients are for atoms at rest. Vzz is the tensor's principal value of largest size. A coupling is the size of eQVzz/h, for the isotope's tabulated quadrupole moment Q (Stone, IAEA, INDC(NDS)-0833, 2021). A site's number counts its element's sites in the structure's order.", "The remaining notes are on the crystal's structure and ground state.", "In a chromate or an alkali metal's vanadate, the gap in r²SCAN can be too wide, as four were by 15 to 23% in our tests."], "caution": "Some of these results are doubtful; see the notes after them.", "structure": {"cell": {"a": 15.866, "b": 5.333, "c": 21, "beta": 103.03}, "sites": [["Cs", "8f", 0.1284, 0.2401, 0.1778], ["Zn", "8f", 0.0786, 0.2115, 0.9563], ["Zn", "8f", 0.1607, 0.2785, 0.3918], ["V", "8f", 0.0962, 0.23, 0.8067], ["V", "8f", 0.1298, 0.2659, 0.5433], ["O", "4e", 0, 0.6718, 0.25], ["O", "8f", 0.0436, 0.15, 0.5691], ["O", "8f", 0.093, 0.0821, 0.3205], ["O", "8f", 0.1084, 0.3885, 0.8819], ["O", "8f", 0.119, 0.4214, 0.0306], ["O", "8f", 0.1356, 0.1162, 0.4693], ["O", "8f", 0.177, 0.2959, 0.774], ["O", "8f", 0.2185, 0.2057, 0.6035]], "relaxed_in": "r²SCAN", "starting_structure": "a measured one from the Crystallography Open Database"}, "values": {"sites": {"Cs": {"Vzz_1e21_V_per_m2": -5.41, "asymmetry": 0.77, "isotope": "133Cs", "quadrupole_coupling_size_MHz": 0.449, "highest_NQR_line_MHz": 0.09}, "Zn1": {"Vzz_1e21_V_per_m2": -2.21, "asymmetry": 0.82, "isotope": "67Zn", "quadrupole_coupling_size_MHz": 6.51, "highest_NQR_line_MHz": 1.77}, "Zn2": {"Vzz_1e21_V_per_m2": -2.88, "asymmetry": 0.54, "isotope": "67Zn", "quadrupole_coupling_size_MHz": 8.5, "highest_NQR_line_MHz": 2.43}, "V1": {"Vzz_1e21_V_per_m2": -2.56, "asymmetry": 0.33, "Vzz_axis": "at 18° to its shortest bond (to O)", "isotope": "51V", "quadrupole_coupling_size_MHz": 3.22, "highest_NQR_line_MHz": 0.683}, "V2": {"Vzz_1e21_V_per_m2": 1.5, "asymmetry": 0.68, "Vzz_axis": "at 57° to its shortest bond (to O)", "isotope": "51V", "quadrupole_coupling_size_MHz": 1.88, "highest_NQR_line_MHz": 0.384}, "O1": {"Vzz_1e21_V_per_m2": 4.08, "asymmetry": 0.47, "isotope": "17O", "quadrupole_coupling_size_MHz": 2.53, "highest_NQR_line_MHz": 0.728}, "O2": {"Vzz_1e21_V_per_m2": 3.58, "asymmetry": 0.1, "isotope": "17O", "quadrupole_coupling_size_MHz": 2.22, "highest_NQR_line_MHz": 0.663}, "O3": {"Vzz_1e21_V_per_m2": -4.36, "asymmetry": 0.82, "isotope": "17O", "quadrupole_coupling_size_MHz": 2.7, "highest_NQR_line_MHz": 0.735}, "O4": {"Vzz_1e21_V_per_m2": -4.23, "asymmetry": 0.07, "isotope": "17O", "quadrupole_coupling_size_MHz": 2.62, "highest_NQR_line_MHz": 0.784}, "O5": {"Vzz_1e21_V_per_m2": 4.42, "asymmetry": 0.39, "isotope": "17O", "quadrupole_coupling_size_MHz": 2.74, "highest_NQR_line_MHz": 0.799}, "O6": {"Vzz_1e21_V_per_m2": -5.1, "asymmetry": 0.16, "isotope": "17O", "quadrupole_coupling_size_MHz": 3.15, "highest_NQR_line_MHz": 0.942}, "O7": {"Vzz_1e21_V_per_m2": -1.48, "asymmetry": 0.66, "isotope": "17O", "quadrupole_coupling_size_MHz": 0.917, "highest_NQR_line_MHz": 0.257}, "O8": {"Vzz_1e21_V_per_m2": 4.2, "asymmetry": 0.39, "isotope": "17O", "quadrupole_coupling_size_MHz": 2.6, "highest_NQR_line_MHz": 0.759}}}, "ground_state": {"method": "r²SCAN", "program": "dft", "energy_above_hull_meV_per_atom": 0, "magnetic_order": "none"}, "notes_on_the_results": {"notes": ["By Löwdin's projections, V1's d orbitals hold 3.28 electrons, and dxy + dx²−y² − (dxz + dyz)/2 − dz² is −0.18, with z along the axis of Vzz; V2's d orbitals hold 3.27 electrons, and dxy + dx²−y² − (dxz + dyz)/2 − dz² is +0.08, with z along the axis of Vzz. These counts move charge from anions to cations, so they compare only between sites with like neighbours, and to about 0.03 electron. A positive imbalance makes Vzz more positive, but uneven p orbitals, which aren't counted, often outweigh it.", "Where the asymmetry is near 1, Vzz's sign and axis say little."]}, "run_times": {"this_property": ["r²SCAN single point with electric field gradients (50 atoms, 54 k-points): 31 s on 16 vCPUs (AMD EPYC).", "r²SCAN single point (50 atoms, 54 k-points): 56 s on 16 vCPUs (AMD EPYC).", "Together these used 23 vCPU-minutes."]}}